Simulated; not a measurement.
{"formula": "Ac4O2Se3F2", "space_group": "P-3m1", "property": "orbital make-up of the electronic states", "method": {"name": "r²SCAN, with Löwdin's projections of the states", "program": "our DFT code", "known_error": "In our tests on 61 crystals, our DFT code and VASP agreed within 0.05 eV on a centre and 1 point on a share nine times in ten, but another choice of orbitals often changes a share by 10 to 60% of itself, and typically moves a centre by 0.1 eV, or by 0.3 for an early metal's d and 0.7 for a metal's p."}, "notes": ["Our DFT code projects the states on free atoms' orbitals, made orthogonal by Löwdin's method, and our own script averages over energy, so counts and shares are approximate.", "A shell's centre is the mean energy of the middle 80% of its filled states, over all its element's atoms, and its marks are the means around their 10% and 90% points. Its count includes its share of the bonds, so a formally empty shell has one too.", "What a shell has below the lowest energy that is counted, as in the 2s bands of N, O and F, is left out, so its count can be short.", "Energies are from the valence-band top, and states are counted down to −12 eV. A shell may have gaps between its marks, so its centre is a mean and needn't be a level. Weight in a distant band can pull a mark far out, and the centre too.", "The shares of the highest filled and the lowest empty state are means over any states that are degenerate with them. Those within 0.3 eV can differ, since a flatter band nearby can outweigh that state.", "The rest of the states lies in shells that aren't named, such as most elements' outer s, or in no orbital, as between the atoms. Most metals' empty p shells aren't projected on, so their neighbours' counts and shares take in part of that weight.", "The d shell of Ac is wide enough to take in part of the neighbours' states, so its weight in the filled states can be too high.", "The f shell of Ac is empty in the free atom, so its count is mixed in from other states, and its weight in the filled states depends much on the projection.", "r²SCAN puts the empty f levels of Ac too low, so their share of the lowest empty states can be too high.", "These states are calculated without spin–orbit coupling, which would split Se 4p.", "The remaining notes are on the crystal's structure and ground state.", "The gap in r²SCAN is typically 20 to 30% too narrow, by our tests.", "With spin–orbit coupling a gap in r²SCAN is usually too narrow, so it needn't be nearer the real one than the gap without."], "values": {"filled_shells": {"Ac 6d": {"electrons_per_atom": 1.3, "centre_eV": -2.5, "lower_mark_eV": -8.2, "upper_mark_eV": -0.8}, "Ac 5f": {"electrons_per_atom": 0.4, "centre_eV": -2.17, "lower_mark_eV": -8.0, "upper_mark_eV": -0.5}, "O 2p": {"electrons_per_atom": 4.7, "centre_eV": -2.0, "lower_mark_eV": -2.7, "upper_mark_eV": -1.0}, "Se 4p": {"electrons_per_atom": 4.5, "centre_eV": -1.0, "lower_mark_eV": -2.0, "upper_mark_eV": -0.4}, "F 2p": {"electrons_per_atom": 5.3, "centre_eV": -5.1, "lower_mark_eV": -5.6, "upper_mark_eV": -4.2}}, "shares_within_0.3_eV_of_the_valence_band_top_percent": {"Se 4p": 79, "Ac 6d": 6, "Ac 5f": 5, "O 2p": 4, "F 2p": 3, "the rest": 2}, "shares_within_0.3_eV_of_the_conduction_band_bottom_percent": {"Ac 6d": 62, "Ac 5f": 19, "Se 4p": 1, "O 2p": 1, "the rest": 17}, "shares_of_the_highest_filled_state_percent": {"Se 4p": 81, "F 2p": 5, "Ac 6d": 5, "Ac 5f": 4, "O 2p": 3, "the rest": 2}, "shares_of_the_lowest_empty_state_percent": {"Ac 6d": 59, "Ac 5f": 19, "O 2p": 1, "the rest": 20}}, "structure": {"cell": {"a": 4.325, "c": 15.806}, "sites": [["Ac", "2d", "1/3", "2/3", 0.1344], ["Ac", "2d", "1/3", "2/3", 0.5985], ["O", "2d", "1/3", "2/3", 0.443], ["Se", "1a", 0, 0, 0], ["Se", "2c", 0, 0, 0.269], ["F", "2d", "1/3", "2/3", 0.8654]], "relaxed_in": "r²SCAN", "starting_structure": "a calculated one from the Alexandria database"}, "ground_state": {"method": "r²SCAN", "program": "our DFT code", "energy_above_hull_meV_per_atom": 8, "magnetic_order": "none"}, "run_times": {"this_property": ["Our DFT code, r²SCAN single point with density of states (11 atoms, 147 k-points, 900-point k-mesh for the density of states): 46 s on 16 vCPUs (Intel Xeon)."]}}